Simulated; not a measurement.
{"formula": "BaGd2PdO5", "space_group": "P4/mbm", "property": "band gap", "method": {"name": "HSE06, without phonons or spin–orbit coupling", "program": "dft", "known_error": "We have no test on such crystals, and in our tests on nine compounds of Pd, Pt or Ir without moments, none an oxide, fluoride or chloride, HSE06 missed the measured gap by 0.3 eV on average, either way."}, "notes": ["HSE06's band edges were sought on its k-mesh, at points where the ground state's bands lie at or near their edges, and where its own levels pointed to a narrower gap. So a place that symmetry doesn't fix is usually taken from those bands, and is only rough.", "HSE06 with spin–orbit coupling isn't set up here for magnets.", "Coordinates of k are in the reciprocal axes of the conventional cell.", "The remaining notes are on the crystal's structure and ground state.", "r²SCAN can choose the wrong magnetic order, or give one to a crystal that really has none."], "structure": {"cell": {"a": 6.608, "c": 5.882}, "sites": [["Ba", "2a", 0, 0, 0], ["Gd", "4h", 0.1736, 0.6736, 0.5], ["Pd", "2d", 0, 0.5, 0], ["O", "2b", 0, 0, 0.5], ["O", "8k", 0.3586, 0.8586, 0.2548]], "relaxed_in": "r²SCAN", "starting_structure": "a measured one from the Crystallography Open Database"}, "values": {"band_gap_eV": 3.95, "gap_type": "indirect", "valence_top_at": "Z", "conduction_bottom_at": "near k = (0.32, 0.24, 0.5)", "least_direct_gap_eV": 4.08, "least_direct_gap_at": "near k = (0.2, 0.2, 0.5)", "band_gap_with_spin_orbit_eV": null}, "ground_state": {"method": "r²SCAN", "program": "dft", "energy_above_hull_meV_per_atom": 0, "band_gap_eV": 2.54, "magnetic_order": "antiferromagnetic"}, "run_times": {"this_property": ["HSE06 single point with band energies (18 atoms, 36 k-points, bands at 9 k-points, spin-polarised): 94 s on 16 vCPUs (AMD EPYC)."]}}